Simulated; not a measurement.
{"formula": "Mg3Al2Si3O12", "space_group": "Ia-3d", "property": "point defect", "of": {"defect": "P on Si's site"}, "method": {"name": "r²SCAN supercell at one k-point, searched from several starting structures in PBEsol, corrected for its size, and set against HSE06's band edges", "program": "VASP 6.6.1, with our DFT code for the band edges and the permittivity, and pydefect 0.10.1 for the correction"}, "notes": ["Charges from +1 to −1 were calculated, in a supercell of 80 atoms whose images lie 9.9 Å apart. There, at one mean-value k-point, away from Γ, VASP relaxed eleven defect structures with PBEsol, and then, with r²SCAN, the best at each charge that the defect held. A relaxation stops, often at its first step in the second functional, once it is predicted to gain under 4 meV more in the first or 8 meV in the second, and that gain is counted. One that runs out of steps may have up to 50 meV left. The size correction (after Kumagai and Oba) uses a static permittivity of 13.1.", "The remaining notes are on the crystal's structure and ground state.", "The gap in r²SCAN is typically 20 to 30% too narrow, by our tests."], "caution": "Some of these results are doubtful; see the notes after them.", "structure": {"cell": {"a": 11.449}, "sites": [["Mg", "24c", 0.125, 0, 0.25], ["Al", "16a", 0, 0, 0], ["Si", "24d", 0.375, 0, 0.25], ["O", "96h", 0.033, 0.5506, 0.3467]], "relaxed_in": "r²SCAN", "starting_structure": "a measured one from the Crystallography Open Database"}, "values": {"host_band_gap_eV": 7.05, "stable_charges": [1, 0, -1], "transition_levels": [{"charges": "+1/0", "above_valence_band_eV": 5.78, "below_conduction_band_eV": 1.27, "kind": "electron localised at the defect"}, {"charges": "0/-1", "above_valence_band_eV": null, "below_conduction_band_eV": null}], "formation_energy_with_fermi_level_at_valence_band_top_eV": {"+1": -3.62, "0": 2.16, "-1": 8.41}, "formation_energy_with_fermi_level_in_mid_gap_eV": -0.1, "growth_for_these_energies": {"favours_the_defect": "most", "chemical_potentials_from_elements_at_0_K_eV": {"P": 0.0, "Si": -1.74}, "in_equilibrium_with": ["the phases into which the crystal would decompose, in its place", "elemental P", "solid MgAl₂O₄ from the Materials Project", "solid Al₂SiO₅ from the Materials Project", "solid MgSiO₃ from the Materials Project", "solid Mg₃(PO₄)₂ from the Materials Project"]}, "unpaired_electrons": {"+1": 0, "0": 1, "-1": 0}, "capture_of_a_carrier": {"charge_before": 0, "captures": "hole", "zero_phonon_line_eV": 5.78, "relaxation_energy_eV": 3.32, "mean_phonon_energy_meV": 67, "huang_rhys_factor": 49.2, "classical_barrier_to_nonradiative_capture_eV": 0.46, "emission_peak_if_radiative_eV": 2.46, "emission_width_at_300_K_eV": 1.2}}, "ground_state": {"method": "r²SCAN", "program": "our DFT code", "energy_above_hull_meV_per_atom": 17, "magnetic_order": "none"}, "notes_on_the_results": {"notes": ["Aligned by the mean electrostatic potential, HSE06's valence-band top lies 0.89 eV below r²SCAN's, and its conduction-band bottom 0.14 eV above r²SCAN's, whose gap is 6.03 eV with the supercell's settings. Unless it is said below, a deep level stays put while those edges move, so its depth changes by that edge's shift.", "At the level (+1/0) the electron is localised on and around one P (one with 4 O neighbours). Its energy is taken from the orbital that it fills, in the distorted cell with that orbital empty, since r²SCAN would spread it out, and moves with the conduction-band bottom from r²SCAN to HSE06. The level (0/−1) isn't settled, since if the localised electron comes out too deep, it comes out too near the conduction band. The crossing (+1/−1) doesn't depend on that, and lies 6.02 eV above the valence-band top.", "At a charge of +1, it has 4 O at 1.54 Å, where Si had 4 O at 1.63 Å. At a charge of −1, it has 3 O at 1.57 Å, where Si had 4 O at 1.63 Å (of which 1 O is now 2.89 Å away), and lies 1.0 Å off the site. At a charge of 0 the defect has the localised electron. 34% of its orbital is on one P, with 54% in all on three O nearby. The P's 4 bonds to O, of 1.54 Å, lengthen by between 0.05 and 0.27 Å. The P moves 0.20 Å relative to those neighbours.", "These energies put the crystal 17 meV per atom above its competing phases of other formulas, which is within the functional's error, so it is taken as level with them, which narrows the chemical potentials' range or fixes them.", "At a charge of 0 the defect can capture a hole from the valence-band top, which frees 5.78 eV. The atoms then move, by 3.1 amu^½ Å in mass-weighted distance, and give 3.32 eV to phonons, so the emission peaks at 2.46 eV. Of that relaxation, 0.56 eV is the correction for the cell's size, mostly for the ions' polarisation beyond it. The motion and its forces are only those within the cell. By the forces that set off that motion, the phonons' mean energy is 67 meV, and so the Huang–Rhys factor is 49. That makes the band 1.11 eV wide at half its height in the cold, and 1.20 eV at 300 K. The two states' parabolas cross 0.46 eV up, which is the classical barrier to capture without light. Any error in HSE06's gap passes into these energies. Stiff modes rule the phonons' mean energy, so the Huang–Rhys factor is a lower bound. The hole is taken from its band's edge, though by this method it first traps itself in this crystal, by 1.09 eV, which would lower the zero-phonon line by as much. In our tests in GaN, this method's emission peaks were 0.15 to 0.9 eV too low.", "These numbers aren't settled, and are only for information. Counted from the valence-band top, the runs put the level (0/−1) at 6.26 eV.", "O₂ is taken as no richer than at 1000 K and 1 bar, and all else is at 0 K. With the Fermi level less than 3.62 eV above the valence-band top its energy is below zero, so it would form until it had pushed the Fermi level back.", "The charge 0 is stable by only 0.24 eV, which is within this method's error, so it may not be stable at all. Only the nearest neighbours are listed, so longer bonds may be left out. HSE06 often makes so wide a gap too narrow, by a few tenths of an eV or, in the widest, by over 2 eV, so levels may lie further from one edge or both than is given, and one just inside the true gap may be missed. The edges' error also passes into the formation energies of charged states, and of those with a shallow or localised carrier."], "on_the_method": {"known_error": "Twenty donors' levels were 0.15 eV from measured ones on average, but the seven deeper than 0.1 eV were 0.4 off and the worst 1.4; formation energies were 0.5 eV off for Schottky and Frenkel pairs, nearly all in halides, and a like calculation of neutral oxygen vacancies was 0.8 eV off."}}, "run_times": {"this_property": ["Our DFT code, r²SCAN single point (80 atoms, 3×3×3 k-mesh): 8 s on 16 vCPUs (AMD EPYC).", "Our DFT code, HSE06 single point (80 atoms, 2×2×2 k-mesh): 2.9 min on 16 vCPUs (AMD EPYC).", "Our DFT code, r²SCAN single point with band energies (80 atoms, 3×3×3 k-mesh, bands at 4 k-points): 12 s on 16 vCPUs (AMD EPYC).", "Our DFT code, r²SCAN DFPT Γ-point phonons, permittivity and Born charges with their ground state (80 atoms, 3×3×3 k-mesh, further k-points of its own for the field's response): 2.5 min on 16 vCPUs (AMD EPYC).", "pydefect, finite-size charge corrections, 14 runs: 2 to 3 s each on 4 vCPUs (AMD EPYC), summing to 35 s.", "Its runs, timed or not, include those on the perfect crystal, and any on an element, but not those behind its hull of competing phases."]}}